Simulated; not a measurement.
{"formula": "La2MgIn", "space_group": "Pmmm", "property": "plasma frequency and Fermi velocity", "method": {"name": "r²SCAN", "program": "The DFT code and BoltzTraP2 26.3.1", "known_error": "In our tests on 28 metals, its plasma frequencies missed the measured ones by 13% in the median and were mostly too high, most of all in the magnets Fe and FeSn, at 1.7 and 2.6 times the measured."}, "notes": ["BoltzTraP2 interpolated the bands from 675 irreducible k-points. The sums over the Fermi surface are at 300 K, without spin–orbit coupling. The plasma frequency is Drude's, unscreened. All electrons are taken to have one mean free path λ, which isn't calculated. Correlations that make electrons heavier are left out."], "values": {"plasma_frequency_eV": 2.93, "rms_fermi_velocity_1e5_m_per_s": 3.48, "resistivity_times_mean_free_path_1e-16_ohm_m2": 22.1, "lowest_plasma_frequency_eV": 2.67, "highest_plasma_frequency_eV": 3.17, "resistivity_times_mean_free_path_along_best_axis_1e-16_ohm_m2": 19.3, "resistivity_times_mean_free_path_along_worst_axis_1e-16_ohm_m2": 24.8}, "structure": {"cell": {"a": 3.693, "b": 4.615, "c": 7.247}, "sites": [["La", "2q", 0, 0, 0.2638], ["Mg", "1f", 0.5, 0.5, 0], ["In", "1h", 0.5, 0.5, 0.5]], "relaxed_in": "r²SCAN", "starting_structure": "a calculated one from the Alexandria database"}, "ground_state": {"method": "r²SCAN", "program": "dft", "energy_above_hull_meV_per_atom": 38, "magnetic_order": "none"}, "notes_on_the_results": {"notes": ["The plasma frequency is 3.17 eV along a, 2.91 along b and 2.67 along c, with a root mean square of 2.93. On their own k-mesh, these sums have 0.84 states per eV and atom at the Fermi level.", "The resistivity times λ is 19.3 × 10⁻¹⁶ Ω m² along a, 23.0 along b and 24.8 along c, with a harmonic mean of 22.1.", "The remaining notes are on the crystal's structure and ground state.", "Another structure of this formula, one built by analogy with a form of Pr₂MgIn, in space group Fm-3m, lies 27 meV per atom below the crystal."]}, "run_times": {"this_property": ["r²SCAN single point with band energies, 4 runs (4 atoms, 378 k-points): from 19 s (bands at 288 k-points) to 29 s (bands at 320 k-points) on 4 vCPUs (Intel Xeon), summing to 91 s.", "r²SCAN single point with band energies (4 atoms, 378 k-points, bands at 675 k-points): 13 s on 16 vCPUs (Intel Xeon).", "BoltzTraP2, band interpolation and Boltzmann transport, 3 runs (4 atoms): from 4 s (5 bands, 117 irreducible k-points) to 6 s (6 bands, 675 irreducible k-points) on 4 vCPUs (AMD EPYC), summing to 14 s.", "Together these used 10 vCPU-minutes."]}}